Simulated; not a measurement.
{"formula": "Ba2GeAs2", "space_group": "P2_1/c", "property": "lattice thermal conductivity", "of": {"temperature_K": 600}, "method": {"name": "the phonons' Boltzmann equation with three-phonon, four-phonon and isotope scattering, and wave-like tunnelling between branches, on forces from r²SCAN+rVV10", "program": "The DFT code, phono3py 4.13 and FourPhonon 1.3, with our own scripts for the force constants", "known_error": "In our test of r²SCAN near 300 K on 44 crystals that are bonded in three dimensions, it lay typically 13% above single crystals' measured values and 50% above polycrystals', and one in ten was off by a factor of 2."}, "notes": ["The crystal is taken as perfectly ordered, and any mixing of its elements on one kind of site, as in a solid solution, would usually lower the conductivity, and greatly if their masses differ widely.", "The conductivity is a mean over directions, for the perfect lattice as it is at 0 K, whether or not that survives to this temperature.", "The force constants were fitted to the forces in 70 randomly displaced supercells, with Born charges found by perturbation theory with r²SCAN.", "The strongest bonds set the cubic forces' share, which says little of a loosely held atom.", "The carriers' medians are weighted by the heat that each mode carries, and that of the free path needn't be the product of the other two. These medians follow whichever modes still carry the heat, so more scattering can raise them.", "Branches are counted from the lowest at each wavevector.", "The phonons' mesh has 343 wavevectors, and a listed mode's share of the heat is that of all its equivalent wavevectors together. The modes nearest Γ also stand for the longer waves that the mesh misses, so their shares, and those of the lowest frequencies, depend on the mesh.", "Tunnelling between branches is in the conductivity, and is left out of the shares of the heat and of the medians.", "An element's sites are numbered in the order in which the structure lists them.", "Wavevectors q are in the reciprocal axes of the conventional cell."], "caution": "The crystal's structure or ground state is in some doubt; see the notes after the results.", "values": {"conductivity_W_per_m_K": 0.94, "conductivity_by_axis_W_per_m_K": {"a": 0.89, "b": 0.96, "c": 0.95}, "principal_conductivities_W_per_m_K": [0.87, 0.96, 1.0], "isotopically_pure_conductivity_W_per_m_K": 0.94, "conductivity_in_100_nm_grains_W_per_m_K": 0.78, "conductivity_by_axis_within_one_100_nm_grain_W_per_m_K": {"a": 0.73, "b": 0.81, "c": 0.79}, "frequency_below_which_heat_is_carried_in_100_nm_grains_cm-1": {"50%": 37, "90%": 83}, "percent_of_heat_by_the_lowest_three_branches_in_100_nm_grains": 69, "lattice_thermal_diffusivity_mm2_per_s": 0.71, "isochoric_heat_capacity_MJ_per_m3_K": 1.32, "heat_carriers": {"median_free_path_nm": 15, "median_speed_km_per_s": 2.0, "median_lifetime_ps": 6.6, "percent_of_heat_capacity_that_carries_half_the_heat": 0.91}, "frequency_below_which_heat_is_carried_cm-1": {"50%": 33, "90%": 77}, "percent_of_heat_by_frequency_cm-1": {"0 to 10": 2, "10 to 20": 19, "20 to 30": 22, "30 to 40": 20, "40 to 50": 16, "50 to 60": 6, "60 to 70": 4, "70 to 80": 3, "80 to 90": 4, "90 to 100": 2, "over 100": 3}, "percent_of_heat_by_branch": {"1": 28, "2": 23, "3": 24, "4": 4, "5": 3, "6": 1, "7 to 60": 17}, "modes_that_carry_the_most_heat": [{"branch": 3, "at": "q = (1/7, 0, 0)", "equivalent_wavevectors": 2, "frequency_cm-1": 21, "speed_km_per_s": 3.7, "lifetime_ps": 29, "percent_of_heat": 3.6}, {"branch": 3, "at": "q = (0, 1/7, 0)", "equivalent_wavevectors": 2, "frequency_cm-1": 17, "speed_km_per_s": 3.5, "lifetime_ps": 29, "percent_of_heat": 2.7}, {"branch": 3, "at": "q = (0, 1/7, 1/7)", "equivalent_wavevectors": 4, "frequency_cm-1": 30, "speed_km_per_s": 3.7, "lifetime_ps": 10, "percent_of_heat": 2.2}, {"branch": 1, "at": "q = (1/7, 1/7, 0)", "equivalent_wavevectors": 4, "frequency_cm-1": 14, "speed_km_per_s": 2.2, "lifetime_ps": 32, "percent_of_heat": 2.2}, {"branch": 2, "at": "q = (0, 0, 1/7)", "equivalent_wavevectors": 2, "frequency_cm-1": 12, "speed_km_per_s": 2.0, "lifetime_ps": 46, "percent_of_heat": 1.8}, {"branch": 2, "at": "q = (1/7, 1/7, 0)", "equivalent_wavevectors": 4, "frequency_cm-1": 18, "speed_km_per_s": 2.5, "lifetime_ps": 19, "percent_of_heat": 1.7}, {"branch": 1, "at": "q = (0, 1/7, 0)", "equivalent_wavevectors": 2, "frequency_cm-1": 9, "speed_km_per_s": 1.8, "lifetime_ps": 70, "percent_of_heat": 1.7}, {"branch": 1, "at": "q = (1/7, 1/7, −1/7)", "equivalent_wavevectors": 4, "frequency_cm-1": 15, "speed_km_per_s": 1.9, "lifetime_ps": 29, "percent_of_heat": 1.7}], "heat_capacity_weighted_anharmonic_linewidth_percent_of_frequency": 3.2, "cubic_forces_at_classical_thermal_displacements_percent_of_harmonic": 28, "four_phonon_percent_of_heat_carrying_phonons_scattering": 9, "tunnelling_percent_of_conductivity": 18}, "structure": {"cell": {"a": 8.743, "b": 9.69, "c": 7.662, "beta": 106.04}, "sites": [["Ba", "4e", 0.0034, 0.1418, 0.2577], ["Ba", "4e", 0.4824, 0.6625, 0.1022], ["Ge", "4e", 0.3604, 0.0318, 0.9756], ["As", "4e", 0.2363, 0.6003, 0.6637], ["As", "4e", 0.2436, 0.099, 0.6671]], "relaxed_in": "r²SCAN+rVV10", "starting_structure": "a calculated one from the Materials Project"}, "ground_state": {"method": "r²SCAN+rVV10", "program": "dft", "energy_above_hull_meV_per_atom": 0, "magnetic_order": "none"}, "notes_on_the_results": {"notes": ["The direction of the lowest principal value lies 23° from a.", "The conductivity would be 9% higher without four-phonon scattering, and unchanged in the relaxation-time approximation.", "Our own correction for the longest sound waves, which phono3py's mesh samples poorly, gives 11% of the conductivity.", "The grains' walls are taken to scatter every phonon. The conductivity in grains includes 0.17 W/(m K) of tunnelling, which was calculated again with the walls' scattering added to the modes' widths. The values by axis within one grain include tunnelling.", "Tunnelling isn't calculated again for the mean values without four-phonon scattering and with one isotope of each element, but is held at 0.17 W/(m K).", "By the fitted force constants, the lowest optical mode at Γ is 52 cm⁻¹, with 49% of its kinetic energy on Ba (38% on Ba1 and 11% on Ba2), 34% on As (20% on As1 and 14% on As2) and 17% on Ge; and the lowest mode of the waves that double the cell, at q = (0, 1/2, 0), is 30 cm⁻¹, with 56% of its kinetic energy on Ba (31% on Ba1 and 25% on Ba2), 30% on As (15% on As1 and 15% on As2) and 14% on Ge. Under 40 cm⁻¹ the fit can be off by tens of cm⁻¹, and can hide a weak instability. A mode can be low because its atoms are heavy, so these shares needn't show which atom is held most loosely.", "A separate calculation of its harmonic spectrum, by frozen waves, found no imaginary mode at its own wavevectors.", "The remaining notes are on the crystal's structure and ground state.", "At its size, the gap in r²SCAN+rVV10 is typically 20 to 40% too narrow, by our tests, and can be under half the real one."]}, "run_times": {"this_property": ["Drawing of randomly displaced supercells: 2 s on 4 vCPUs (AMD EPYC).", "r²SCAN+rVV10 single point, 29 runs: from 34 s (60 atoms, 4 k-points) to 8.4 min (100 atoms, 4 k-points) on 4 vCPUs, summing to 58 min.", "r²SCAN+rVV10 single point, 8 runs: from 3 s (80 atoms, 3 k-points) to 4 s (100 atoms, 2×2×2 k-mesh) on one H100 GPU, summing to 29 s.", "r²SCAN+rVV10 single point, 37 runs: from 12 s (80 atoms, 3 k-points) to 70 s (100 atoms, 2×2×2 k-mesh) on 16 vCPUs, summing to 18 min.", "r²SCAN DFPT permittivity and Born charges with their ground state (20 atoms, 40 k-points, further k-points of its own for the field's response): 8 s on one H100 GPU.", "phono3py and FourPhonon, phonon Boltzmann transport with three-phonon scattering and randomly sampled four-phonon processes, after a fit of force constants to given forces (20 atoms, 343 three-phonon q-points): 6.6 min on 16 vCPUs (AMD EPYC).", "Together these used 10 vCPU-hours and 38 s of an H100."]}}